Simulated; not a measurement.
{"formula": "WCo", "space_group": "P6_3/mmc", "property": "orbital make-up of the electronic states", "method": {"name": "r²SCAN, with Löwdin's projections of the states", "program": "our DFT code", "known_error": "In our tests on 61 crystals, our DFT code and VASP agreed within 0.05 eV on a centre and 1 point on a share nine times in ten, but another choice of orbitals often changes a share by 10 to 60% of itself, and typically moves a centre by 0.1 eV, or by 0.3 for an early metal's d and 0.7 for a metal's p."}, "notes": ["Our DFT code projects the states on free atoms' orbitals, made orthogonal by Löwdin's method, and our own script averages over energy, so counts and shares are approximate.", "A shell's centre is the mean energy of the middle 80% of its filled states, over all its element's atoms, and its marks are the means around their 10% and 90% points. Its count includes its share of the bonds, so a formally empty shell has one too.", "Energies are from the Fermi level, and states are counted down to −12 eV, or −17 for W 5d. A shell may have gaps between its marks, so its centre is a mean and needn't be a level. Weight in a distant band can pull a mark far out, and the centre too.", "Densities of states are of both spins, and are converged to about 5%, except beside narrow peaks and in dips. Those at the Fermi level are averaged over about 0.1 eV, so beside a steep edge they take in its tail.", "The rest of the states lies in shells that aren't named, such as most elements' outer s, or in no orbital, as between the atoms. Most metals' empty p shells aren't projected on, so their neighbours' counts and shares take in part of that weight.", "These states are calculated without spin–orbit coupling, which would split W 5d.", "The remaining notes are on the crystal's structure and ground state.", "r²SCAN puts the magnetic metals Cr, Fe and Co too low in energy beside many of their compounds, so one that has been made can seem unstable, most of all where that element is among its competing phases."], "caution": "The crystal's structure or ground state is in some doubt; see the notes after the results.", "values": {"filled_shells": {"W 5d": {"electrons_per_atom": 5.0, "centre_eV": -3.12, "lower_mark_eV": -5.6, "upper_mark_eV": -0.7}, "Co 3d": {"electrons_per_atom": 7.8, "centre_eV": -2.45, "lower_mark_eV": -4.5, "upper_mark_eV": -0.6}}, "states_at_the_fermi_level_per_eV_per_atom": 0.53, "mean_states_per_eV_per_atom_in_ranges_from_the_fermi_level": {"−1.5 to 0 eV": 1.17, "−0.3 to 0 eV": 0.74, "0 to 0.3 eV": 0.97, "0 to 1.5 eV": 0.84}, "shares_at_the_fermi_level_percent": {"Co 3d": 55, "W 5d": 41, "the rest": 4}, "states_at_the_fermi_level_per_eV_per_atom_of_its_element": {"W 5d": 0.44, "Co 3d": 0.58}}, "structure": {"cell": {"a": 4.819, "c": 7.713}, "sites": [["W", "2a", 0, 0, 0], ["W", "4f", "1/3", "2/3", 0.0741], ["Co", "6h", 0.8249, 0.6498, 0.25]], "relaxed_in": "r²SCAN", "starting_structure": "a calculated one from the Open Quantum Materials Database"}, "ground_state": {"method": "r²SCAN", "program": "our DFT code", "energy_above_hull_meV_per_atom": 137, "magnetic_order": "antiferromagnetic", "kind_of_order_is_decided_in_this_method": false}, "notes_on_the_results": {"notes": ["Within 1.5 eV of the Fermi level the density of states, per eV and atom and averaged over about 0.1 eV, is highest (1.52) at −0.60 eV. Within 1.5 eV of the Fermi level it is lowest (0.52) at −0.05 eV.", "The remaining notes are on the crystal's structure and ground state.", "Another structure of this formula, one built by analogy with a form of MoCo, in space group R-3m, lies 40 meV per atom below the crystal.", "The magnetic order is undecided, since the lowest states are too close to rank with confidence. DFT often gives a metal weak moments that the real one lacks, so this one's may not be real."]}, "run_times": {"this_property": ["Our DFT code, r²SCAN single point with density of states, 2 runs (12 atoms, 405 k-points, 2,304-point k-mesh for the density of states, spin-polarised): 85 s to 3.2 min each on 16 vCPUs (Intel Xeon)."]}}